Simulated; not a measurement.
{"material": "amorphous Sn₀.₇Hf₀.₃O₂ on GaN", "family": "amorphous insulators on GaN and silicon carbide", "design": {"channel": "GaN", "host": "Sn", "guest": "Hf", "share": 0.3, "nitrogen": 0}, "what": "one periodic stack of amorphous Sn₀.₇Hf₀.₃O₂ and GaN(0001), with two interfaces", "formula": "Ga120Hf11Sn26H18N120O83", "method": "Quenched from the melt with the learned potential PET-MAD, and partly relaxed in r²SCAN with the channel's inner planes held. The barriers use this stack's line-up, HSE06 edges for the channel, and dielectric-dependent PBE0 edges for the vibrating glass. The channel is two mirrored halves, whose backs are capped with hydrogen and face each other across a gap.", "check_against_measurements": {"summary": "Barriers for holes were compared with 18 photoemission values from three groups, mostly of simple oxides on GaN. A change of insulator within one group's values was 0.63 eV off, against 1.03 eV for predicting no change, but among the metal oxides alone it was hardly better than predicting no change. Barriers for electrons failed the same check (1.6 eV off, no better than no change), and oxynitrides, the interface's own dipole and the other properties are unchecked.", "properties": {"barrier for holes": {"bar": "missed, with an error in a change of 0.63 eV, where 0.5 was allowed and predicting no change gives 1.03", "least_change_taken_as_resolved": "0.65 eV"}}, "failed": {"barrier for electrons": "an error in a change of 1.63 eV, against a bar of 0.50 and 1.60 for predicting no change"}}, "known_limit": "Against 12 measured cases on GaN and SiC, ten of this method's conduction edges were within about 0.8 eV, as often high as low. MgO's was about 3 eV too low, and that of an oxide of Al and Ti 1.5 eV too high. So a change in the barrier for electrons between insulators was no better than predicting none.", "caveats": ["By our own rule, a cell is partly crystallised if its cations' strongest Bragg peak is over half a perfect crystal's. Glassy ones have 0.15 to 0.4 of it, and some lie between.", "The hybrid's gaps of these glasses can miss those of real films by about 2 eV either way. Silica's is 9.9 eV against a measured 8.9 (Afanas'ev and Stesmans, 2000), and MgO's barriers on GaN are 2.3 eV for holes and 0.1 for electrons, against a measured 1.2 and 2.8 (Supardan and colleagues, 2019)."], "quench_ps": 13.8, "partly_crystallised": false, "strongest_bragg_peak_of_the_cations": 0.254, "barriers_ev": {"electrons": -0.141, "holes": 0.908}, "r2scan_gap_at_one_k_point_ev": 2.303, "largest_force_left_ev_angstrom": 0.119, "structure_from_learned_potential": {"lattice_angstrom": [[9.567, 5.524, 0.0], [-9.567, 5.524, 0.0], [0.0, 0.0, 46.215]], "sites_fractional": [["Ga", 0.0016, 0.4963, 0.6067], ["Ga", 0.1629, 0.8303, 0.606], ["Ga", 0.9958, 0.9942, 0.607], ["Ga", 0.166, 0.3314, 0.6092], ["Ga", 0.3329, 0.6656, 0.6058], ["Ga", 0.3323, 0.1628, 0.6054], ["Ga", 0.4961, 0.491, 0.6104], ["Ga", 0.6638, 0.8281, 0.6067], ["Ga", 0.4989, 0.9942, 0.6069], ["Ga", 0.6636, 0.3297, 0.6068], ["Ga", 0.834, 0.6619, 0.6069], ["Ga", 0.8321, 0.1631, 0.6074], ["N", 0.1647, 0.6642, 0.593], ["N", 0.3322, 0.9951, 0.5926], ["N", 0.1638, 0.1636, 0.5943], ["N", 0.3337, 0.4975, 0.5941], ["N", 0.4992, 0.8295, 0.5923], ["N", 0.4989, 0.3302, 0.5927], ["N", 0.6641, 0.6592, 0.5948], ["N", 0.8303, 0.9953, 0.5928], ["N", 0.6638, 0.1635, 0.5937], ["N", 0.8333, 0.4943, 0.5934], ["N", 0.9968, 0.8295, 0.5923], ["N", 0.0, 0.3303, 0.5933], ["Ga", 0.1663, 0.6664, 0.5507], ["Ga", 0.3335, 0.9993, 0.5507], ["Ga", 0.1659, 0.1666, 0.5515], ["Ga", 0.3337, 0.4991, 0.5517], ["Ga", 0.5001, 0.8331, 0.5506], ["Ga", 0.5002, 0.3338, 0.5509], ["Ga", 0.6658, 0.6651, 0.5519], ["Ga", 0.8329, 0.9994, 0.5511], ["Ga", 0.6664, 0.1663, 0.5513], ["Ga", 0.8335, 0.4992, 0.5511], ["Ga", 0.9995, 0.8331, 0.5507], ["Ga", 0.0003, 0.3328, 0.5513], ["N", 0.0, 0.5, 0.5371], ["N", 0.1667, 0.8333, 0.5371], ["N", 0.0, 0.0, 0.5371], ["N", 0.1667, 0.3333, 0.5371], ["N", 0.3333, 0.6667, 0.5371], ["N", 0.3333, 0.1667, 0.5371], ["N", 0.5, 0.5, 0.5371], ["N", 0.6667, 0.8333, 0.5371], ["N", 0.5, 0.0, 0.5371], ["N", 0.6667, 0.3333, 0.5371], ["N", 0.8333, 0.6667, 0.5371], ["N", 0.8333, 0.1667, 0.5371], ["Ga", 0.0, 0.5, 0.4947], ["Ga", 0.1667, 0.8333, 0.4947], ["Ga", 0.0, 0.0, 0.4947], ["Ga", 0.1667, 0.3333, 0.4947], ["Ga", 0.3333, 0.6667, 0.4947], ["Ga", 0.3333, 0.1667, 0.4947], ["Ga", 0.5, 0.5, 0.4947], ["Ga", 0.6667, 0.8333, 0.4947], ["Ga", 0.5, 0.0, 0.4947], ["Ga", 0.6667, 0.3333, 0.4947], ["Ga", 0.8333, 0.6667, 0.4947], ["Ga", 0.8333, 0.1667, 0.4947], ["N", 0.1667, 0.6667, 0.4809], ["N", 0.3333, 1.0, 0.4809], ["N", 0.1667, 0.1667, 0.4809], ["N", 0.3333, 0.5, 0.4809], ["N", 0.5, 0.8333, 0.4809], ["N", 0.5, 0.3333, 0.4809], ["N", 0.6667, 0.6667, 0.4809], ["N", 0.8333, 1.0, 0.4809], ["N", 0.6667, 0.1667, 0.4809], ["N", 0.8333, 0.5, 0.4809], ["N", 0.0, 0.8333, 0.4809], ["N", 1.0, 0.3333, 0.4809], ["Ga", 0.1667, 0.6667, 0.4385], ["Ga", 0.3333, 1.0, 0.4385], ["Ga", 0.1667, 0.1667, 0.4385], ["Ga", 0.3333, 0.5, 0.4385], ["Ga", 0.5, 0.8333, 0.4385], ["Ga", 0.5, 0.3333, 0.4385], ["Ga", 0.6667, 0.6667, 0.4385], ["Ga", 0.8333, 1.0, 0.4385], ["Ga", 0.6667, 0.1667, 0.4385], ["Ga", 0.8333, 0.5, 0.4385], ["Ga", 0.0, 0.8333, 0.4385], ["Ga", 1.0, 0.3333, 0.4385], ["N", 0.0, 0.5, 0.4247], ["N", 0.1667, 0.8333, 0.4247], ["N", 0.0, 0.0, 0.4247], ["N", 0.1667, 0.3333, 0.4247], ["N", 0.3333, 0.6667, 0.4247], ["N", 0.3333, 0.1667, 0.4247], ["N", 0.5, 0.5, 0.4247], ["N", 0.6667, 0.8333, 0.4247], ["N", 0.5, 0.0, 0.4247], ["N", 0.6667, 0.3333, 0.4247], ["N", 0.8333, 0.6667, 0.4247], ["N", 0.8333, 0.1667, 0.4247], ["Ga", 0.0, 0.5, 0.3823], ["Ga", 0.1667, 0.8333, 0.3823], ["Ga", 0.0, 0.0, 0.3823], ["Ga", 0.1667, 0.3333, 0.3823], ["Ga", 0.3333, 0.6667, 0.3823], ["Ga", 0.3333, 0.1667, 0.3823], ["Ga", 0.5, 0.5, 0.3823], ["Ga", 0.6667, 0.8333, 0.3823], ["Ga", 0.5, 0.0, 0.3823], ["Ga", 0.6667, 0.3333, 0.3823], ["Ga", 0.8333, 0.6667, 0.3823], ["Ga", 0.8333, 0.1667, 0.3823], ["N", 0.1667, 0.6667, 0.3685], ["N", 0.3333, 1.0, 0.3685], ["N", 0.1667, 0.1667, 0.3685], ["N", 0.3333, 0.5, 0.3685], ["N", 0.5, 0.8333, 0.3685], ["N", 0.5, 0.3333, 0.3685], ["N", 0.6667, 0.6667, 0.3685], ["N", 0.8333, 1.0, 0.3685], ["N", 0.6667, 0.1667, 0.3685], ["N", 0.8333, 0.5, 0.3685], ["N", 0.0, 0.8333, 0.3685], ["N", 1.0, 0.3333, 0.3685], ["H", 0.3333, 1.0, 0.3464], ["H", 0.1667, 0.1667, 0.3464], ["H", 0.3333, 0.5, 0.3464], ["H", 0.5, 0.8333, 0.3464], ["H", 0.6667, 0.6667, 0.3464], ["H", 0.6667, 0.1667, 0.3464], ["H", 0.8333, 0.5, 0.3464], ["H", 0.0, 0.8333, 0.3464], ["H", 1.0, 0.3333, 0.3464], ["Ga", 0.998, 0.4951, 0.0024], ["Ga", 0.1642, 0.8321, 0.9996], ["Ga", 0.0023, 0.0037, 0.9995], ["Ga", 0.1661, 0.3335, 0.0003], ["Ga", 0.3335, 0.6666, 0.998], ["Ga", 0.3351, 0.1651, 0.0], ["Ga", 0.4973, 0.4915, 0.9994], ["Ga", 0.665, 0.8254, 0.0023], ["Ga", 0.4967, 0.9982, 0.0008], ["Ga", 0.6672, 0.3296, 0.0003], ["Ga", 0.8327, 0.6617, 0.0004], ["Ga", 0.8286, 0.1608, 0.0001], ["N", 0.1665, 0.6651, 0.0136], ["N", 0.3304, 0.9977, 0.0147], ["N", 0.169, 0.1681, 0.0136], ["N", 0.3344, 0.5, 0.013], ["N", 0.4989, 0.8308, 0.0133], ["N", 0.5009, 0.3298, 0.014], ["N", 0.6631, 0.6576, 0.0143], ["N", 0.8317, 0.9958, 0.0142], ["N", 0.665, 0.1631, 0.0146], ["N", 0.8324, 0.4963, 0.0149], ["N", 0.9963, 0.8333, 0.0132], ["N", 0.9966, 0.3261, 0.0143], ["Ga", 0.1675, 0.6672, 0.0558], ["Ga", 0.3329, 0.9999, 0.0563], ["Ga", 0.1672, 0.1669, 0.0559], ["Ga", 0.334, 0.5006, 0.0556], ["Ga", 0.4994, 0.8328, 0.0559], ["Ga", 0.5002, 0.333, 0.0561], ["Ga", 0.6662, 0.6648, 0.0563], ["Ga", 0.8336, 0.9999, 0.0562], ["Ga", 0.6667, 0.1664, 0.0563], ["Ga", 0.8329, 0.4994, 0.0566], ["Ga", 0.9996, 0.8335, 0.0557], ["Ga", 0.9994, 0.3318, 0.0564], ["N", 0.0, 0.5, 0.07], ["N", 0.1667, 0.8333, 0.07], ["N", 0.0, 0.0, 0.07], ["N", 0.1667, 0.3333, 0.07], ["N", 0.3333, 0.6667, 0.07], ["N", 0.3333, 0.1667, 0.07], ["N", 0.5, 0.5, 0.07], ["N", 0.6667, 0.8333, 0.07], ["N", 0.5, 0.0, 0.07], ["N", 0.6667, 0.3333, 0.07], ["N", 0.8333, 0.6667, 0.07], ["N", 0.8333, 0.1667, 0.07], ["Ga", 0.0, 0.5, 0.1124], ["Ga", 0.1667, 0.8333, 0.1124], ["Ga", 0.0, 0.0, 0.1124], ["Ga", 0.1667, 0.3333, 0.1124], ["Ga", 0.3333, 0.6667, 0.1124], ["Ga", 0.3333, 0.1667, 0.1124], ["Ga", 0.5, 0.5, 0.1124], ["Ga", 0.6667, 0.8333, 0.1124], ["Ga", 0.5, 0.0, 0.1124], ["Ga", 0.6667, 0.3333, 0.1124], ["Ga", 0.8333, 0.6667, 0.1124], ["Ga", 0.8333, 0.1667, 0.1124], ["N", 0.1667, 0.6667, 0.1262], ["N", 0.3333, 1.0, 0.1262], ["N", 0.1667, 0.1667, 0.1262], ["N", 0.3333, 0.5, 0.1262], ["N", 0.5, 0.8333, 0.1262], ["N", 0.5, 0.3333, 0.1262], ["N", 0.6667, 0.6667, 0.1262], ["N", 0.8333, 1.0, 0.1262], ["N", 0.6667, 0.1667, 0.1262], ["N", 0.8333, 0.5, 0.1262], ["N", 0.0, 0.8333, 0.1262], ["N", 1.0, 0.3333, 0.1262], ["Ga", 0.1667, 0.6667, 0.1686], ["Ga", 0.3333, 1.0, 0.1686], ["Ga", 0.1667, 0.1667, 0.1686], ["Ga", 0.3333, 0.5, 0.1686], ["Ga", 0.5, 0.8333, 0.1686], ["Ga", 0.5, 0.3333, 0.1686], ["Ga", 0.6667, 0.6667, 0.1686], ["Ga", 0.8333, 1.0, 0.1686], ["Ga", 0.6667, 0.1667, 0.1686], ["Ga", 0.8333, 0.5, 0.1686], ["Ga", 0.0, 0.8333, 0.1686], ["Ga", 1.0, 0.3333, 0.1686], ["N", 0.0, 0.5, 0.1824], ["N", 0.1667, 0.8333, 0.1824], ["N", 0.0, 0.0, 0.1824], ["N", 0.1667, 0.3333, 0.1824], ["N", 0.3333, 0.6667, 0.1824], ["N", 0.3333, 0.1667, 0.1824], ["N", 0.5, 0.5, 0.1824], ["N", 0.6667, 0.8333, 0.1824], ["N", 0.5, 0.0, 0.1824], ["N", 0.6667, 0.3333, 0.1824], ["N", 0.8333, 0.6667, 0.1824], ["N", 0.8333, 0.1667, 0.1824], ["Ga", 0.0, 0.5, 0.2248], ["Ga", 0.1667, 0.8333, 0.2248], ["Ga", 0.0, 0.0, 0.2248], ["Ga", 0.1667, 0.3333, 0.2248], ["Ga", 0.3333, 0.6667, 0.2248], ["Ga", 0.3333, 0.1667, 0.2248], ["Ga", 0.5, 0.5, 0.2248], ["Ga", 0.6667, 0.8333, 0.2248], ["Ga", 0.5, 0.0, 0.2248], ["Ga", 0.6667, 0.3333, 0.2248], ["Ga", 0.8333, 0.6667, 0.2248], ["Ga", 0.8333, 0.1667, 0.2248], ["N", 0.1667, 0.6667, 0.2386], ["N", 0.3333, 1.0, 0.2386], ["N", 0.1667, 0.1667, 0.2386], ["N", 0.3333, 0.5, 0.2386], ["N", 0.5, 0.8333, 0.2386], ["N", 0.5, 0.3333, 0.2386], ["N", 0.6667, 0.6667, 0.2386], ["N", 0.8333, 1.0, 0.2386], ["N", 0.6667, 0.1667, 0.2386], ["N", 0.8333, 0.5, 0.2386], ["N", 0.0, 0.8333, 0.2386], ["N", 1.0, 0.3333, 0.2386], ["H", 0.3333, 1.0, 0.2607], ["H", 0.1667, 0.1667, 0.2607], ["H", 0.3333, 0.5, 0.2607], ["H", 0.5, 0.8333, 0.2607], ["H", 0.6667, 0.6667, 0.2607], ["H", 0.6667, 0.1667, 0.2607], ["H", 0.8333, 0.5, 0.2607], ["H", 0.0, 0.8333, 0.2607], ["H", 1.0, 0.3333, 0.2607], ["Sn", 0.431, 0.507, 0.7223], ["Sn", 0.6253, 0.8662, 0.8391], ["O", 0.5533, 0.6837, 0.8178], ["O", 0.4326, 0.1416, 0.6969], ["O", 0.4792, 0.4588, 0.6493], ["O", 0.9977, 0.05, 0.9604], ["O", 0.5066, 0.4761, 0.9586], ["O", 0.7922, 0.4596, 0.7554], ["O", 0.7946, 0.1255, 0.9602], ["O", 0.1032, 0.095, 0.858], ["O", 0.6737, 0.4872, 0.9149], ["Sn", 0.1547, 0.5264, 0.9372], ["O", 0.1661, 0.3419, 0.6486], ["Sn", 0.6516, 0.0713, 0.7802], ["O", 0.5663, 0.4463, 0.7067], ["O", 0.6794, 0.8023, 0.9625], ["Sn", 0.462, 0.7736, 0.908], ["O", 0.8285, 0.1582, 0.6462], ["O", 0.8576, 0.7857, 0.7493], ["O", 0.3428, 0.1728, 0.96], ["O", 0.2164, 0.0171, 0.7596], ["O", 0.3653, 0.069, 0.8438], ["Hf", 0.1763, 0.5779, 0.7513], ["O", 0.6689, 0.3526, 0.6476], ["O", 0.4762, 0.8037, 0.8666], ["Sn", 0.1972, 0.2015, 0.7657], ["O", 0.1584, 0.8504, 0.961], ["Hf", 0.6515, 0.1482, 0.9336], ["O", 0.0252, 0.324, 0.8438], ["O", 0.8289, 0.8117, 0.9155], ["O", 0.0332, 0.6098, 0.9152], ["Sn", 0.9007, 0.2863, 0.7205], ["Sn", 0.708, 0.4378, 0.7953], ["O", 0.1532, 0.8498, 0.6456], ["O", 0.864, 0.8799, 0.6962], ["Sn", 0.1769, 0.4696, 0.8681], ["O", 0.4628, 0.3447, 0.8799], ["O", 0.2672, 0.2367, 0.9122], ["Hf", 0.8096, 0.9694, 0.937], ["Sn", 0.5672, 0.6852, 0.7755], ["O", 0.4439, 0.9889, 0.7632], ["O", 0.1419, 0.6334, 0.8553], ["O", 0.1333, 0.5729, 0.7947], ["O", 0.6766, 0.8902, 0.7694], ["O", 0.6378, 0.9622, 0.9176], ["O", 0.7921, 0.3081, 0.912], ["Hf", 0.9046, 0.8822, 0.8744], ["O", 0.2684, 0.6086, 0.9008], ["O", 0.8167, 0.6264, 0.9611], ["O", 0.0147, 0.502, 0.6482], ["O", 0.5958, 0.2182, 0.7933], ["Sn", 0.3016, 0.9386, 0.7315], ["O", 0.3522, 0.1558, 0.6449], ["Hf", 0.8153, 0.9523, 0.7338], ["O", 0.094, 0.4732, 0.7079], ["Sn", 0.4943, 0.3136, 0.6718], ["Sn", 0.151, 0.7663, 0.888], ["O", 0.6145, 0.6828, 0.7302], ["O", 0.3336, 0.8559, 0.9115], ["O", 0.3408, 0.4753, 0.8521], ["Sn", 0.7448, 0.5864, 0.7341], ["O", 0.6816, 0.3181, 0.9605], ["O", 0.5486, 0.9587, 0.8144], ["O", 0.4853, 0.0118, 0.9614], ["Sn", 0.9885, 0.128, 0.8274], ["O", 0.478, 0.1535, 0.9149], ["O", 0.189, 0.9664, 0.9001], ["O", 0.8963, 0.6767, 0.7974], ["O", 0.8652, 0.6553, 0.6462], ["O", 0.3275, 0.6673, 0.9579], ["O", 0.1671, 0.7431, 0.7446], ["O", 0.9288, 0.1352, 0.7039], ["O", 0.9871, 0.4777, 0.9627], ["O", 0.8784, 0.4509, 0.818], ["O", 0.5275, 0.6344, 0.9093], ["O", 0.6519, 0.8346, 0.6466], ["Sn", 0.4906, 0.8114, 0.6739], ["O", 0.7842, 0.3374, 0.6982], ["Sn", 0.8232, 0.0069, 0.6688], ["O", 0.3233, 0.6768, 0.646], ["O", 0.8399, 0.1605, 0.8039], ["Hf", 0.5411, 0.5331, 0.8569], ["Hf", 0.0129, 0.8722, 0.7792], ["O", 0.2689, 0.3232, 0.7313], ["Sn", 0.3262, 0.9848, 0.6679], ["O", 0.1629, 0.9275, 0.6987], ["Hf", 0.3699, 0.0589, 0.8008], ["Sn", 0.6707, 0.645, 0.937], ["Sn", 0.0408, 0.6671, 0.8215], ["Hf", 0.8401, 0.4784, 0.9335], ["O", 0.9648, 0.9646, 0.6465], ["O", 0.36, 0.8589, 0.6969], ["O", 0.3746, 0.603, 0.6932], ["Sn", 0.8474, 0.4861, 0.6695], ["O", 0.0038, 0.3823, 0.7568], ["O", 0.7647, 0.1206, 0.7443], ["O", 0.369, 0.5957, 0.7569], ["O", 0.6148, 0.4604, 0.8291], ["O", 0.6581, 0.9316, 0.6983], ["O", 0.8836, 0.6355, 0.6998], ["Hf", 0.2924, 0.1427, 0.8721], ["Sn", 0.3131, 0.9934, 0.9386], ["O", 0.4781, 0.9661, 0.6467], ["O", 0.0042, 0.7704, 0.8615], ["Sn", 0.4699, 0.3298, 0.9259], ["O", 0.9456, 0.0667, 0.9047], ["O", 0.1169, 0.2742, 0.7966], ["Sn", 0.1885, 0.5034, 0.6694], ["O", 0.1651, 0.3591, 0.9602], ["O", 0.5976, 0.5199, 0.77], ["O", 0.327, 0.2098, 0.7963], ["O", 0.7148, 0.735, 0.8622], ["O", 0.9629, 0.9515, 0.8109], ["Hf", 0.9848, 0.8245, 0.6752], ["O", 0.1734, 0.8606, 0.8044], ["Sn", 0.0976, 0.2109, 0.9295], ["O", 0.8208, 0.9962, 0.853], ["O", 0.0836, 0.3636, 0.9072], ["O", 0.9999, 0.0484, 0.7558], ["Sn", 0.9863, 0.3645, 0.801]]}, "structure_after_r2scan": {"lattice_angstrom": [[9.567, 5.524, 0.0], [-9.567, 5.524, 0.0], [0.0, 0.0, 46.215]], "sites_fractional": [["Ga", 0.0039, 0.5009, 0.6067], ["Ga", 0.1647, 0.8347, 0.6062], ["Ga", 0.9982, 0.9992, 0.6068], ["Ga", 0.1678, 0.3363, 0.6091], ["Ga", 0.3353, 0.6707, 0.6056], ["Ga", 0.3348, 0.1675, 0.6054], ["Ga", 0.4977, 0.4955, 0.6102], ["Ga", 0.6661, 0.8331, 0.6068], ["Ga", 0.501, 0.999, 0.6067], ["Ga", 0.6663, 0.3347, 0.6068], ["Ga", 0.8362, 0.6675, 0.6068], ["Ga", 0.8342, 0.1674, 0.607], ["N", 0.1667, 0.6687, 0.593], ["N", 0.334, 0.9994, 0.5927], ["N", 0.1664, 0.1686, 0.5943], ["N", 0.3356, 0.502, 0.594], ["N", 0.5016, 0.8343, 0.5924], ["N", 0.5014, 0.3346, 0.5928], ["N", 0.6658, 0.6638, 0.5949], ["N", 0.8324, 0.9995, 0.5927], ["N", 0.6659, 0.1681, 0.5937], ["N", 0.8357, 0.4994, 0.5936], ["N", 0.9993, 0.8343, 0.5923], ["N", 0.002, 0.3348, 0.5933], ["Ga", 0.1665, 0.6669, 0.5508], ["Ga", 0.3336, 0.9998, 0.5508], ["Ga", 0.1662, 0.1673, 0.5515], ["Ga", 0.3339, 0.4997, 0.5517], ["Ga", 0.5004, 0.8336, 0.5506], ["Ga", 0.5005, 0.3343, 0.5509], ["Ga", 0.6659, 0.6657, 0.5519], ["Ga", 0.8331, 0.9998, 0.5509], ["Ga", 0.6666, 0.1669, 0.5512], ["Ga", 0.8339, 0.4998, 0.5511], ["Ga", 0.9998, 0.8336, 0.5506], ["Ga", 0.0007, 0.3335, 0.5512], ["N", 0.0, 0.5, 0.5371], ["N", 0.1667, 0.8333, 0.5371], ["N", 0.0, 0.0, 0.5371], ["N", 0.1667, 0.3333, 0.5371], ["N", 0.3333, 0.6667, 0.5371], ["N", 0.3333, 0.1667, 0.5371], ["N", 0.5, 0.5, 0.5371], ["N", 0.6667, 0.8333, 0.5371], ["N", 0.5, 0.0, 0.5371], ["N", 0.6667, 0.3333, 0.5371], ["N", 0.8333, 0.6667, 0.5371], ["N", 0.8333, 0.1667, 0.5371], ["Ga", 0.0, 0.5, 0.4947], ["Ga", 0.1667, 0.8333, 0.4947], ["Ga", 0.0, 0.0, 0.4947], ["Ga", 0.1667, 0.3333, 0.4947], ["Ga", 0.3333, 0.6667, 0.4947], ["Ga", 0.3333, 0.1667, 0.4947], ["Ga", 0.5, 0.5, 0.4947], ["Ga", 0.6667, 0.8333, 0.4947], ["Ga", 0.5, 0.0, 0.4947], ["Ga", 0.6667, 0.3333, 0.4947], ["Ga", 0.8333, 0.6667, 0.4947], ["Ga", 0.8333, 0.1667, 0.4947], ["N", 0.1667, 0.6667, 0.4809], ["N", 0.3333, 1.0, 0.4809], ["N", 0.1667, 0.1667, 0.4809], ["N", 0.3333, 0.5, 0.4809], ["N", 0.5, 0.8333, 0.4809], ["N", 0.5, 0.3333, 0.4809], ["N", 0.6667, 0.6667, 0.4809], ["N", 0.8333, 1.0, 0.4809], ["N", 0.6667, 0.1667, 0.4809], ["N", 0.8333, 0.5, 0.4809], ["N", 0.0, 0.8333, 0.4809], ["N", 1.0, 0.3333, 0.4809], ["Ga", 0.1667, 0.6667, 0.4385], ["Ga", 0.3333, 1.0, 0.4385], ["Ga", 0.1667, 0.1667, 0.4385], ["Ga", 0.3333, 0.5, 0.4385], ["Ga", 0.5, 0.8333, 0.4385], ["Ga", 0.5, 0.3333, 0.4385], ["Ga", 0.6667, 0.6667, 0.4385], ["Ga", 0.8333, 1.0, 0.4385], ["Ga", 0.6667, 0.1667, 0.4385], ["Ga", 0.8333, 0.5, 0.4385], ["Ga", 0.0, 0.8333, 0.4385], ["Ga", 1.0, 0.3333, 0.4385], ["N", 0.0, 0.5, 0.4247], ["N", 0.1667, 0.8333, 0.4247], ["N", 0.0, 0.0, 0.4247], ["N", 0.1667, 0.3333, 0.4247], ["N", 0.3333, 0.6667, 0.4247], ["N", 0.3333, 0.1667, 0.4247], ["N", 0.5, 0.5, 0.4247], ["N", 0.6667, 0.8333, 0.4247], ["N", 0.5, 0.0, 0.4247], ["N", 0.6667, 0.3333, 0.4247], ["N", 0.8333, 0.6667, 0.4247], ["N", 0.8333, 0.1667, 0.4247], ["Ga", 0.0, 0.5, 0.3823], ["Ga", 0.1667, 0.8333, 0.3823], ["Ga", 0.0, 0.0, 0.3823], ["Ga", 0.1667, 0.3333, 0.3823], ["Ga", 0.3333, 0.6667, 0.3823], ["Ga", 0.3333, 0.1667, 0.3823], ["Ga", 0.5, 0.5, 0.3823], ["Ga", 0.6667, 0.8333, 0.3823], ["Ga", 0.5, 0.0, 0.3823], ["Ga", 0.6667, 0.3333, 0.3823], ["Ga", 0.8333, 0.6667, 0.3823], ["Ga", 0.8333, 0.1667, 0.3823], ["N", 0.1667, 0.6667, 0.3685], ["N", 0.3333, 1.0, 0.3685], ["N", 0.1667, 0.1667, 0.3685], ["N", 0.3333, 0.5, 0.3685], ["N", 0.5, 0.8333, 0.3685], ["N", 0.5, 0.3333, 0.3685], ["N", 0.6667, 0.6667, 0.3685], ["N", 0.8333, 1.0, 0.3685], ["N", 0.6667, 0.1667, 0.3685], ["N", 0.8333, 0.5, 0.3685], ["N", 0.0, 0.8333, 0.3685], ["N", 1.0, 0.3333, 0.3685], ["H", 0.3333, 1.0, 0.3464], ["H", 0.1667, 0.1667, 0.3464], ["H", 0.3333, 0.5, 0.3464], ["H", 0.5, 0.8333, 0.3464], ["H", 0.6667, 0.6667, 0.3464], ["H", 0.6667, 0.1667, 0.3464], ["H", 0.8333, 0.5, 0.3464], ["H", 0.0, 0.8333, 0.3464], ["H", 1.0, 0.3333, 0.3464], ["Ga", 0.9992, 0.4987, 0.0022], ["Ga", 0.1657, 0.8361, 0.9993], ["Ga", 0.0038, 0.0075, 0.9993], ["Ga", 0.1673, 0.337, 0.0002], ["Ga", 0.3342, 0.6698, 0.9983], ["Ga", 0.3365, 0.1689, 1.0], ["Ga", 0.4987, 0.4954, 0.9991], ["Ga", 0.6662, 0.8289, 0.0022], ["Ga", 0.4979, 0.0015, 0.0005], ["Ga", 0.6689, 0.333, 0.0003], ["Ga", 0.8339, 0.6651, 0.0002], ["Ga", 0.8301, 0.1644, 0.0], ["N", 0.1672, 0.6686, 0.0135], ["N", 0.3321, 0.0012, 0.0145], ["N", 0.1704, 0.1716, 0.0135], ["N", 0.3358, 0.503, 0.013], ["N", 0.5004, 0.8343, 0.0131], ["N", 0.5026, 0.3337, 0.0138], ["N", 0.6644, 0.6611, 0.0141], ["N", 0.8331, 0.9992, 0.014], ["N", 0.6663, 0.166, 0.0144], ["N", 0.8336, 0.4996, 0.0147], ["N", 0.9977, 0.8366, 0.013], ["N", 0.9979, 0.3298, 0.0141], ["Ga", 0.1674, 0.6676, 0.0558], ["Ga", 0.333, 0.0002, 0.0562], ["Ga", 0.1673, 0.1673, 0.0559], ["Ga", 0.3341, 0.5008, 0.0556], ["Ga", 0.4994, 0.8334, 0.0559], ["Ga", 0.5004, 0.3334, 0.056], ["Ga", 0.6662, 0.6651, 0.0562], ["Ga", 0.8338, 0.0003, 0.0561], ["Ga", 0.6666, 0.1666, 0.0562], ["Ga", 0.833, 0.4998, 0.0565], ["Ga", 0.9998, 0.834, 0.0556], ["Ga", 0.9995, 0.3323, 0.0563], ["N", 0.0, 0.5, 0.07], ["N", 0.1667, 0.8333, 0.07], ["N", 0.0, 0.0, 0.07], ["N", 0.1667, 0.3333, 0.07], ["N", 0.3333, 0.6667, 0.07], ["N", 0.3333, 0.1667, 0.07], ["N", 0.5, 0.5, 0.07], ["N", 0.6667, 0.8333, 0.07], ["N", 0.5, 0.0, 0.07], ["N", 0.6667, 0.3333, 0.07], ["N", 0.8333, 0.6667, 0.07], ["N", 0.8333, 0.1667, 0.07], ["Ga", 0.0, 0.5, 0.1124], ["Ga", 0.1667, 0.8333, 0.1124], ["Ga", 0.0, 0.0, 0.1124], ["Ga", 0.1667, 0.3333, 0.1124], ["Ga", 0.3333, 0.6667, 0.1124], ["Ga", 0.3333, 0.1667, 0.1124], ["Ga", 0.5, 0.5, 0.1124], ["Ga", 0.6667, 0.8333, 0.1124], ["Ga", 0.5, 0.0, 0.1124], ["Ga", 0.6667, 0.3333, 0.1124], ["Ga", 0.8333, 0.6667, 0.1124], ["Ga", 0.8333, 0.1667, 0.1124], ["N", 0.1667, 0.6667, 0.1262], ["N", 0.3333, 1.0, 0.1262], ["N", 0.1667, 0.1667, 0.1262], ["N", 0.3333, 0.5, 0.1262], ["N", 0.5, 0.8333, 0.1262], ["N", 0.5, 0.3333, 0.1262], ["N", 0.6667, 0.6667, 0.1262], ["N", 0.8333, 1.0, 0.1262], ["N", 0.6667, 0.1667, 0.1262], ["N", 0.8333, 0.5, 0.1262], ["N", 0.0, 0.8333, 0.1262], ["N", 1.0, 0.3333, 0.1262], ["Ga", 0.1667, 0.6667, 0.1686], ["Ga", 0.3333, 1.0, 0.1686], ["Ga", 0.1667, 0.1667, 0.1686], ["Ga", 0.3333, 0.5, 0.1686], ["Ga", 0.5, 0.8333, 0.1686], ["Ga", 0.5, 0.3333, 0.1686], ["Ga", 0.6667, 0.6667, 0.1686], ["Ga", 0.8333, 1.0, 0.1686], ["Ga", 0.6667, 0.1667, 0.1686], ["Ga", 0.8333, 0.5, 0.1686], ["Ga", 0.0, 0.8333, 0.1686], ["Ga", 1.0, 0.3333, 0.1686], ["N", 0.0, 0.5, 0.1824], ["N", 0.1667, 0.8333, 0.1824], ["N", 0.0, 0.0, 0.1824], ["N", 0.1667, 0.3333, 0.1824], ["N", 0.3333, 0.6667, 0.1824], ["N", 0.3333, 0.1667, 0.1824], ["N", 0.5, 0.5, 0.1824], ["N", 0.6667, 0.8333, 0.1824], ["N", 0.5, 0.0, 0.1824], ["N", 0.6667, 0.3333, 0.1824], ["N", 0.8333, 0.6667, 0.1824], ["N", 0.8333, 0.1667, 0.1824], ["Ga", 0.0, 0.5, 0.2248], ["Ga", 0.1667, 0.8333, 0.2248], ["Ga", 0.0, 0.0, 0.2248], ["Ga", 0.1667, 0.3333, 0.2248], ["Ga", 0.3333, 0.6667, 0.2248], ["Ga", 0.3333, 0.1667, 0.2248], ["Ga", 0.5, 0.5, 0.2248], ["Ga", 0.6667, 0.8333, 0.2248], ["Ga", 0.5, 0.0, 0.2248], ["Ga", 0.6667, 0.3333, 0.2248], ["Ga", 0.8333, 0.6667, 0.2248], ["Ga", 0.8333, 0.1667, 0.2248], ["N", 0.1667, 0.6667, 0.2386], ["N", 0.3333, 1.0, 0.2386], ["N", 0.1667, 0.1667, 0.2386], ["N", 0.3333, 0.5, 0.2386], ["N", 0.5, 0.8333, 0.2386], ["N", 0.5, 0.3333, 0.2386], ["N", 0.6667, 0.6667, 0.2386], ["N", 0.8333, 1.0, 0.2386], ["N", 0.6667, 0.1667, 0.2386], ["N", 0.8333, 0.5, 0.2386], ["N", 0.0, 0.8333, 0.2386], ["N", 1.0, 0.3333, 0.2386], ["H", 0.3333, 1.0, 0.2607], ["H", 0.1667, 0.1667, 0.2607], ["H", 0.3333, 0.5, 0.2607], ["H", 0.5, 0.8333, 0.2607], ["H", 0.6667, 0.6667, 0.2607], ["H", 0.6667, 0.1667, 0.2607], ["H", 0.8333, 0.5, 0.2607], ["H", 0.0, 0.8333, 0.2607], ["H", 1.0, 0.3333, 0.2607], ["Sn", 0.4409, 0.5224, 0.7219], ["Sn", 0.6302, 0.8805, 0.8384], ["O", 0.5574, 0.6991, 0.817], ["O", 0.4393, 0.1518, 0.6973], ["O", 0.4824, 0.4665, 0.6493], ["O", 0.0015, 0.0585, 0.9603], ["O", 0.5093, 0.4851, 0.9581], ["O", 0.7984, 0.475, 0.7553], ["O", 0.7989, 0.1348, 0.96], ["O", 0.1081, 0.1106, 0.858], ["O", 0.6768, 0.4954, 0.9148], ["Sn", 0.1588, 0.5353, 0.9372], ["O", 0.1703, 0.3522, 0.6486], ["Sn", 0.6599, 0.0892, 0.78], ["O", 0.5739, 0.4579, 0.7066], ["O", 0.6833, 0.8101, 0.9623], ["Sn", 0.4674, 0.7854, 0.9071], ["O", 0.8339, 0.1679, 0.6458], ["O", 0.8666, 0.8016, 0.7493], ["O", 0.3476, 0.1814, 0.9599], ["O", 0.2262, 0.0349, 0.7594], ["O", 0.3698, 0.0817, 0.8439], ["Hf", 0.1866, 0.5973, 0.7509], ["O", 0.6746, 0.3644, 0.6477], ["O", 0.4806, 0.8174, 0.8658], ["Sn", 0.2057, 0.2175, 0.7658], ["O", 0.1624, 0.8595, 0.9607], ["Hf", 0.6562, 0.1584, 0.9332], ["O", 0.0332, 0.3407, 0.8434], ["O", 0.8325, 0.8211, 0.915], ["O", 0.0378, 0.62, 0.9147], ["Sn", 0.9106, 0.3034, 0.7205], ["Sn", 0.7172, 0.4557, 0.7953], ["O", 0.1582, 0.8596, 0.6457], ["O", 0.873, 0.8955, 0.6963], ["Sn", 0.1826, 0.4836, 0.8682], ["O", 0.4663, 0.3581, 0.8795], ["O", 0.2709, 0.249, 0.9123], ["Hf", 0.8133, 0.9777, 0.9371], ["Sn", 0.5754, 0.7018, 0.7748], ["O", 0.4538, 0.0076, 0.763], ["O", 0.1497, 0.6499, 0.8556], ["O", 0.1448, 0.591, 0.7945], ["O", 0.6846, 0.9067, 0.7689], ["O", 0.6424, 0.972, 0.9173], ["O", 0.7957, 0.3174, 0.9114], ["Hf", 0.9089, 0.8971, 0.8741], ["O", 0.2764, 0.6163, 0.9013], ["O", 0.8193, 0.6342, 0.9608], ["O", 0.0208, 0.5132, 0.6482], ["O", 0.6046, 0.2364, 0.7932], ["Sn", 0.3125, 0.9575, 0.7312], ["O", 0.3597, 0.1651, 0.645], ["Hf", 0.8249, 0.97, 0.7337], ["O", 0.1053, 0.4901, 0.7079], ["Sn", 0.5007, 0.3238, 0.6719], ["Sn", 0.1527, 0.78, 0.8881], ["O", 0.6242, 0.6978, 0.7294], ["O", 0.3361, 0.8646, 0.9111], ["O", 0.3458, 0.4897, 0.8517], ["Sn", 0.7533, 0.6026, 0.734], ["O", 0.6875, 0.3265, 0.9605], ["O", 0.5562, 0.9764, 0.8141], ["O", 0.4889, 0.0206, 0.9611], ["Sn", 0.9938, 0.1439, 0.8271], ["O", 0.4827, 0.1646, 0.9146], ["O", 0.1942, 0.9804, 0.9004], ["O", 0.9076, 0.6948, 0.7973], ["O", 0.8711, 0.6677, 0.6461], ["O", 0.3279, 0.6746, 0.9584], ["O", 0.1773, 0.7623, 0.7447], ["O", 0.9364, 0.1516, 0.7036], ["O", 0.9904, 0.4869, 0.9624], ["O", 0.8886, 0.4685, 0.8176], ["O", 0.5344, 0.6471, 0.9083], ["O", 0.6574, 0.8454, 0.6467], ["Sn", 0.4978, 0.8238, 0.6738], ["O", 0.7942, 0.3527, 0.6979], ["Sn", 0.8302, 0.0194, 0.6688], ["O", 0.3287, 0.6881, 0.6458], ["O", 0.8479, 0.1789, 0.8036], ["Hf", 0.5465, 0.5483, 0.8567], ["Hf", 0.0223, 0.8896, 0.7789], ["O", 0.2805, 0.3397, 0.7316], ["Sn", 0.3322, 0.9946, 0.6679], ["O", 0.1709, 0.9415, 0.6986], ["Hf", 0.3789, 0.0761, 0.8009], ["Sn", 0.6746, 0.6541, 0.9366], ["Sn", 0.0522, 0.6835, 0.8209], ["Hf", 0.8442, 0.487, 0.9331], ["O", 0.9707, 0.9757, 0.6464], ["O", 0.3668, 0.8701, 0.6971], ["O", 0.3853, 0.6149, 0.6922], ["Sn", 0.854, 0.4998, 0.6691], ["O", 0.0128, 0.402, 0.7567], ["O", 0.7742, 0.1377, 0.7442], ["O", 0.3791, 0.615, 0.7559], ["O", 0.6253, 0.4786, 0.8293], ["O", 0.6651, 0.9462, 0.6982], ["O", 0.8913, 0.6492, 0.6998], ["Hf", 0.2972, 0.1564, 0.8719], ["Sn", 0.3173, 0.0032, 0.9384], ["O", 0.4829, 0.9753, 0.6466], ["O", 0.0087, 0.7863, 0.8617], ["Sn", 0.473, 0.3394, 0.9255], ["O", 0.9485, 0.0764, 0.9048], ["O", 0.1239, 0.2893, 0.7963], ["Sn", 0.196, 0.5155, 0.6691], ["O", 0.167, 0.3668, 0.9602], ["O", 0.6062, 0.5376, 0.7702], ["O", 0.3339, 0.2255, 0.7968], ["O", 0.7194, 0.7507, 0.8615], ["O", 0.9713, 0.9693, 0.8104], ["Hf", 0.9919, 0.8377, 0.6752], ["O", 0.1831, 0.8777, 0.8043], ["Sn", 0.1003, 0.2209, 0.9293], ["O", 0.8258, 0.0111, 0.8523], ["O", 0.0866, 0.3734, 0.907], ["O", 0.0097, 0.0656, 0.7553], ["Sn", 0.9964, 0.3821, 0.8006]]}, "definitions": "The barrier for holes is the channel's valence edge less the insulator's, and that for electrons is the insulator's conduction edge less the channel's. By our own rule, the glass's valence edge passes over one filled level for every 20 anions, which in oxides usually puts it 0.2 to 0.7 eV under the highest, and with nitrogen can put it further. Its conduction edge passes over up to as many empty levels that are spread over fewer than ten atoms.", "run_times": ["r²SCAN and HSE06 on the channel's crystal (4 atoms): 11 s on 16 vCPUs (Intel Xeon).", "melt, quench and vibrations of the glass with PET-MAD, 6 runs (108 atoms): 1,080 to 2,006 s each on 4 vCPUs (AMD EPYC, Intel Xeon).", "r²SCAN relaxation of the glass in the DFT code, 6 runs (108 atoms): 212 to 473 s each on 16 vCPUs (Intel Xeon).", "levels of the glass in the DFT code, once with HSE06 and twice with dielectric-dependent PBE0, 6 runs (108 atoms): 682 to 1,866 s each on 16 vCPUs (Intel Xeon).", "melt and quench of the insulator on the channel with PET-MAD, 10 runs (288 atoms): 807 to 1,310 s each on 16 vCPUs (AMD EPYC, Intel Xeon).", "r²SCAN relaxation of the stack in the DFT code, 10 runs (378 atoms): 413 to 1,434 s each on 16 vCPUs (Intel Xeon)."]}